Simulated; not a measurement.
{"formula": "La6InGe2", "space_group": "Immm", "property": "plasma frequency and Fermi velocity", "method": {"name": "r²SCAN", "program": "The DFT code and BoltzTraP2 26.3.1", "known_error": "In our tests on 28 metals, its plasma frequencies missed the measured ones by 13% in the median and were mostly too high, most of all in the magnets Fe and FeSn, at 1.7 and 2.6 times the measured."}, "notes": ["BoltzTraP2 interpolated the bands from 171 irreducible k-points. The sums over the Fermi surface are at 300 K, without spin–orbit coupling. The plasma frequency is Drude's, unscreened. All electrons are taken to have one mean free path λ, which isn't calculated. Correlations that make electrons heavier are left out.", "These are the figures of the magnetic order that is given, and can change much with that order."], "caution": "The crystal's structure or ground state is in some doubt; see the notes after the results.", "values": {"plasma_frequency_eV": 1.42, "rms_fermi_velocity_1e5_m_per_s": 1.82, "resistivity_times_mean_free_path_1e-16_ohm_m2": 49.0, "lowest_plasma_frequency_eV": 0.99, "highest_plasma_frequency_eV": 1.77, "resistivity_times_mean_free_path_along_best_axis_1e-16_ohm_m2": 35.9, "resistivity_times_mean_free_path_along_worst_axis_1e-16_ohm_m2": 83.3, "spin_polarisation_of_current_percent": -6}, "structure": {"cell": {"a": 10.12, "b": 10.579, "c": 10.763}, "sites": [["La", "8l", 0, 0.2022, 0.2491], ["La", "8m", 0.2936, 0, 0.3255], ["La", "8n", 0.2738, 0.1797, 0], ["In", "2a", 0, 0, 0], ["In", "2c", 0.5, 0.5, 0], ["Ge", "4g", 0, 0.3616, 0], ["Ge", "4j", 0.5, 0, 0.1164]], "relaxed_in": "r²SCAN", "starting_structure": "a calculated one from the Alexandria database"}, "ground_state": {"method": "r²SCAN", "program": "dft", "energy_above_hull_meV_per_atom": 51, "magnetic_order": "ferromagnetic"}, "notes_on_the_results": {"notes": ["The plasma frequency is 1.77 eV along b, 1.40 along c and 0.99 along a, with a root mean square of 1.42.", "The resistivity times λ is 35.9 × 10⁻¹⁶ Ω m² along b, 46.8 along c and 83.3 along a, with a harmonic mean of 49.0.", "The mean plasma frequency is 0.98 eV for the majority spin and 1.04 eV for the minority spin, which add in squares. In these sums the two spins have 0.42 and 0.33 states per eV and atom, with root-mean-square velocities of 1.66 and 2.01 × 10⁵ m/s. With one relaxation time, the current's spin polarisation is 6%, in favour of the minority spin.", "The remaining notes are on the crystal's structure and ground state.", "DFT often gives a metal weak moments that the real one lacks, so this one's may not be real."]}, "run_times": {"this_property": ["r²SCAN single point with band energies, 5 runs (18 atoms, 192 k-points, spin-polarised): from 2.0 min (bands at 27 k-points) to 7.2 min (bands at 320 k-points) on 16 vCPUs (Intel Xeon), summing to 20 min.", "BoltzTraP2, band interpolation and Boltzmann transport, 3 runs (18 atoms): from 3 s (23 bands, 27 irreducible k-points) to 4 s (26 bands, 171 irreducible k-points) on 4 vCPUs (Intel Xeon), summing to 10 s.", "Together these used 5.2 vCPU-hours."]}}